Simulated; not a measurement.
{"formula": "PtGe2", "space_group": "Pnnm", "property": "dilute substitutional solute", "of": {"solute": "Ga"}, "method": {"name": "r²SCAN supercell, relaxed in a fixed cell and corrected for its strain", "program": "dft", "known_error": "In pure non-magnetic metals, plain r²SCAN missed 22 measured heats of solution by 0.13 eV on average and up to 0.5, 32 changes of volume by 0.6 Å³ and up to 3.8, with transition metals' the worst, and 18 bindings with a vacancy by 0.07 eV and up to 0.2, and all three heats at saturation were 0.3 to 0.7 eV too high; no compound was checked."}, "notes": ["One atom of Ga took the place of one of Ge or Pt in a supercell of 48 atoms that repeats every 10.3 Å, and the atoms were relaxed in the fixed cell. Each of two unlike sites was calculated.", "The values leave out spin–orbit coupling."], "caution": "The crystal's structure or ground state is in some doubt; see the notes after the results.", "structure": {"cell": {"a": 5.763, "b": 6.227, "c": 2.962}, "sites": [["Pt", "2a", 0, 0, 0], ["Ge", "4g", 0.168, 0.3732, 0]], "relaxed_in": "r²SCAN", "starting_structure": "a measured one from the Crystallography Open Database"}, "values": {"replaces": "Ge", "heat_of_solution_from_its_element_eV": -0.06, "chemical_potential_of_the_replaced_atom_for_that_heat_from_its_element_eV": 0.0, "heat_of_solution_at_saturation_eV": 0.37, "change_of_volume_Å3_per_solute_atom": 0.9}, "ground_state": {"method": "r²SCAN", "program": "dft", "energy_above_hull_meV_per_atom": 16, "magnetic_order": "none"}, "notes_on_the_results": {"notes": ["Its heat of solution on Ge is −0.06 eV, counted from α-Ga (space group Cmce), so dissolving it gives off heat. That is for the growth of the host that favours the solute most, with a chemical potential, counted from the element at 0 K, of 0.00 eV for Ge, in equilibrium with elemental Ge. The heat would be 0.60 eV on Pt, in the growth that favours each. At saturation the heat on Ge is 0.37 eV, with chemical potentials, counted from the elements at 0 K, of −0.44 eV for Ga and 0.00 eV for Ge, in equilibrium with elemental Ge, solid Pt₂Ge₃ from the Materials Project and solid PtGaGe from OQMD. That heat depends on how stable solid PtGaGe really is, for which only a predicted structure was used. The higher the heat at saturation, the less dissolves.", "With the Ga on Ge, relaxing moves the nearest atoms: 3 Ge by 0.03 Å inwards on average; 3 Pt by 0.04 Å outwards. The Ga ends 0.03 Å off the site, and as nearest neighbours has 3 Ge at 2.52 to 2.92 Å and 3 Pt at 2.57 Å. By the cell's stress and the host's bulk modulus, each atom of Ga would swell the crystal by 0.9 Å³, or 5% of a mean atom's volume. This state has no moments, and no run started with one on the solute.", "On Pt the Ga would change the volume by +4.2 Å³, and has 6 Ge at 2.64 Å and 2 Pt at 2.88 Å.", "No site between the atoms was calculated. Each cell was relaxed again after the Ga had been pushed 0.3 Å off its place, so that no symmetry could hold it. That gained no more than 0.02 eV. A lower form may still have been missed. Zero-point motion and the entropy of vibrations are left out.", "The remaining notes are on the crystal's structure and ground state.", "Learned potentials relaxed some other structures of this formula and put them higher, and DFT didn't calculate them, so one may still be lower."]}, "run_times": {"this_property": ["Choice of a supercell: 3 s on 16 vCPUs (AMD EPYC).", "r²SCAN single point (6 atoms, 1,536 k-points): 19 s on 4 vCPUs (AMD EPYC).", "r²SCAN single point, 2 runs (6 atoms, 1,536 k-points): 28 s each on 4 vCPUs (AMD EPYC).", "r²SCAN single point, 4 runs (48 atoms): from 40 s (3×3×3 k-mesh, spin-polarised) to 2.3 min (192 k-points) on 16 vCPUs (AMD EPYC), summing to 5.5 min.", "r²SCAN relaxation in a fixed cell, 6 runs (48 atoms, 3×3×3 k-mesh): from 30 s (5 steps) to 88 s (6 steps) on 16 vCPUs (AMD EPYC), summing to 5.3 min.", "Together these used 3.0 vCPU-hours.", "Its runs, timed or not, include those on the perfect crystal, but not any shared ones behind its elements' energies and its competing phases."]}}